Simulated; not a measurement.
{"formula": "Ag5SnSe6", "space_group": "C2/m", "property": "orbital make-up of the electronic states", "method": {"name": "r²SCAN, with Löwdin's projections of the states", "program": "our DFT code", "known_error": "In our tests on 61 crystals, our DFT code and VASP agreed within 0.05 eV on a centre and 1 point on a share nine times in ten, but another choice of orbitals often changes a share by 10 to 60% of itself, and typically moves a centre by 0.1 eV, or by 0.3 for an early metal's d and 0.7 for a metal's p."}, "notes": ["Our DFT code projects the states on free atoms' orbitals, made orthogonal by Löwdin's method, and our own script averages over energy, so counts and shares are approximate.", "A shell's centre is the mean energy of the middle 80% of its filled states, over all its element's atoms, and its marks are the means around their 10% and 90% points. Its count includes its share of the bonds, so a formally empty shell has one too.", "Energies are from the Fermi level, and states are counted down to −12 eV, or −17 for Sn 5s, Sn 5p and Se 4p. A shell may have gaps between its marks, so its centre is a mean and needn't be a level. Weight in a distant band can pull a mark far out, and the centre too.", "Densities of states are of both spins, and are converged to about 5%, except beside narrow peaks and in dips. Those at the Fermi level are averaged over about 0.1 eV, so beside a steep edge they take in its tail.", "The rest of the states lies in shells that aren't named, such as most elements' outer s, or in no orbital, as between the atoms. Most metals' empty p shells aren't projected on, so their neighbours' counts and shares take in part of that weight.", "These states are calculated without spin–orbit coupling, which would split Se 4p and Sn 5p."], "values": {"filled_shells": {"Ag 4d": {"electrons_per_atom": 9.7, "centre_eV": -4.02, "lower_mark_eV": -5.1, "upper_mark_eV": -2.6}, "Sn 5s": {"electrons_per_atom": 1.3, "centre_eV": -7.75, "lower_mark_eV": -13.8, "upper_mark_eV": -3.7}, "Sn 5p": {"electrons_per_atom": 2.0, "centre_eV": null, "lower_mark_eV": null, "upper_mark_eV": -1.7}, "Se 4p": {"electrons_per_atom": 4.7, "centre_eV": -3.01, "lower_mark_eV": -5.5, "upper_mark_eV": -0.7}}, "states_at_the_fermi_level_per_eV_per_atom": 0.44, "mean_states_per_eV_per_atom_in_ranges_from_the_fermi_level": {"−1.5 to 0 eV": 0.56, "−0.3 to 0 eV": 0.4, "0 to 0.3 eV": 0.44, "0 to 1.5 eV": 0.26}, "shares_at_the_fermi_level_percent": {"Se 4p": 71, "Ag 4d": 21, "Sn 5p": 1, "Sn 5s": 1, "the rest": 6}, "states_at_the_fermi_level_per_eV_per_atom_of_its_element": {"Ag 4d": 0.22, "Sn 5s": 0.046, "Sn 5p": 0.068, "Se 4p": 0.62}}, "structure": {"cell": {"a": 6.942, "b": 11.684, "c": 6.893, "beta": 110.87}, "sites": [["Ag", "2a", 0, 0, 0], ["Ag", "4g", 0, 0.347, 0], ["Ag", "4h", 0, 0.1736, 0.5], ["Sn", "2d", 0, 0.5, 0.5], ["Se", "4i", 0.2254, 0, 0.7127], ["Se", "8j", 0.2191, 0.3372, 0.7621]], "relaxed_in": "r²SCAN", "starting_structure": "a calculated one from the Alexandria database"}, "ground_state": {"method": "r²SCAN", "program": "our DFT code", "energy_above_hull_meV_per_atom": 24, "magnetic_order": "none"}, "notes_on_the_results": {"notes": ["Part of Sn 5p lies far down, among the s bands, which pull its lower mark down to −13.4 eV, and can pull its centre too, which comes out at −5.87 eV, so neither is given as a value.", "Within 1.5 eV of the Fermi level the density of states, per eV and atom and averaged over about 0.1 eV, is highest (0.77) at −1.45 eV. Within 1.5 eV of the Fermi level it is lowest (0.13) at the upper end of that range."]}, "run_times": {"this_property": ["Our DFT code, r²SCAN single point with density of states (12 atoms, 6×6×6 k-mesh, 1,440-point k-mesh for the density of states): 78 s on 16 vCPUs (Intel Xeon)."]}}